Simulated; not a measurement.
{"formula": "Hf2TiZnN", "space_group": "P4/mmm", "property": "orbital make-up of the electronic states", "method": {"name": "r²SCAN, with Löwdin's projections of the states", "program": "our DFT code", "known_error": "In our tests on 61 crystals, our DFT code and VASP agreed within 0.05 eV on a centre and 1 point on a share nine times in ten, but another choice of orbitals often changes a share by 10 to 60% of itself, and typically moves a centre by 0.1 eV, or by 0.3 for an early metal's d and 0.7 for a metal's p."}, "notes": ["Our DFT code projects the states on free atoms' orbitals, made orthogonal by Löwdin's method, and our own script averages over energy, so counts and shares are approximate.", "A shell's centre is the mean energy of the middle 80% of its filled states, over all its element's atoms, and its marks are the means around their 10% and 90% points. Its count includes its share of the bonds, so a formally empty shell has one too.", "What a shell has below the lowest energy that is counted, as in the 2s bands of N, O and F, is left out, so its count can be short.", "In our tests against measurement (in arXiv:1505.05245 and arXiv:2007.11150), r²SCAN put the d states of Zn and Cd 1.6 to 3.2 eV too high.", "Energies are from the Fermi level, and states are counted down to −12 eV, or −17 for Zn 3d. A shell may have gaps between its marks, so its centre is a mean and needn't be a level. Weight in a distant band can pull a mark far out, and the centre too.", "Densities of states are of both spins, and are converged to about 5%, except beside narrow peaks and in dips. Those at the Fermi level are averaged over about 0.1 eV, so beside a steep edge they take in its tail.", "The rest of the states lies in shells that aren't named, such as most elements' outer s, or in no orbital, as between the atoms. Most metals' empty p shells aren't projected on, so their neighbours' counts and shares take in part of that weight.", "These states are calculated without spin–orbit coupling, which would split Hf 5d.", "The remaining notes are on the crystal's structure and ground state.", "r²SCAN can give a metal moments that are too large, or that the real one lacks, and can choose the wrong order."], "structure": {"cell": {"a": 4.408, "c": 4.037}, "sites": [["Hf", "2e", 0, 0.5, 0.5], ["Ti", "1a", 0, 0, 0], ["Zn", "1c", 0.5, 0.5, 0], ["N", "1b", 0, 0, 0.5]], "relaxed_in": "r²SCAN", "starting_structure": "a calculated one from the Alexandria database"}, "values": {"filled_shells": {"Hf 5d": {"electrons_per_atom": 3.1, "centre_eV": -2.46, "lower_mark_eV": -6.2, "upper_mark_eV": -0.5}, "Ti 3d": {"electrons_per_atom": 2.8, "centre_eV": -1.97, "lower_mark_eV": -5.9, "upper_mark_eV": -0.4}, "Zn 3d": {"electrons_per_atom": 9.9, "centre_eV": -7.26, "lower_mark_eV": -7.4, "upper_mark_eV": -7.1}, "N 2p": {"electrons_per_atom": 4.1, "centre_eV": -5.69, "lower_mark_eV": -7.2, "upper_mark_eV": -4.2}}, "states_at_the_fermi_level_per_eV_per_atom": 0.47, "mean_states_per_eV_per_atom_in_ranges_from_the_fermi_level": {"−1.5 to 0 eV": 0.54, "−0.3 to 0 eV": 0.46, "0 to 0.3 eV": 0.45, "0 to 1.5 eV": 0.74}, "shares_at_the_fermi_level_percent": {"Hf 5d": 57, "Ti 3d": 31, "N 2p": 2, "Zn 3d": 1, "the rest": 9}, "states_at_the_fermi_level_per_eV_per_atom_of_its_element": {"Hf 5d": 0.67, "Ti 3d": 0.73, "Zn 3d": 0.023, "N 2p": 0.056}}, "ground_state": {"method": "r²SCAN", "program": "our DFT code", "energy_above_hull_meV_per_atom": 102, "magnetic_order": "antiferromagnetic"}, "notes_on_the_results": {"notes": ["Within 1.5 eV of the Fermi level the density of states, per eV and atom and averaged over about 0.1 eV, is highest (1.01) at +0.65 eV. Within 1.5 eV of the Fermi level it is lowest (0.37) at −0.80 eV."]}, "run_times": {"this_property": ["Our DFT code, r²SCAN single point with density of states (10 atoms, 324 k-points, 1,936-point k-mesh for the density of states, spin-polarised): 28 s on 16 vCPUs (AMD EPYC)."]}}